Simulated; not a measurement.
{"material": "monolayer arsenene on Ti(0001)", "family": "contacts to monolayer semiconductors", "design": {"channel": "arsenene", "contact": "Ti", "face": null}, "system": "monolayer arsenene on Ti(0001)", "channel": "arsenene", "contact": "Ti", "contact_structure": "hcp", "contact_face": "(0001)", "method": "One unstrained sheet on a slab of the contact, relaxed in r²SCAN+rVV10 by our DFT code, with 0.1 eV of Gaussian smearing, from a structure that the learned potential PET-MAD had chosen and relaxed. The free sheet's HSE06 band edges, with spin–orbit shifts from r²SCAN in VASP, are placed by the electrostatic potential at the sheet's innermost atoms. The values are the cells' weighted mean.", "check_against_measurements": {"summary": "Against published spectra of 18 monolayers on clean conductors (such as those of Bruix et al.), hole barriers were 0.20 eV off (root mean square, and 0.64 at worst), and the change from one channel to another 0.13 eV off, while three monolayer transistors' electron barriers (Xing et al. and Liu et al.) were 0.16 to 0.63 eV under the calculated ones. The change from one contact to another is much less sure: in those spectra it was 0.23 eV off, no better than predicting no change (0.20), and in devices, mostly of thicker flakes that were calculated as one sheet, it was 0.34 eV off against 0.42, a gain that rests on one laboratory's series, with only 5 of 14 large calculated changes measured at half their size or more. One more measured contact gave no result, as its relaxation didn't settle. A later comparison, with one spectrum each of MoSSe, WSSe, PtTe₂, phosphorene, arsenene and PbI₂ (such as that of Sakano et al.), was worse: their hole barriers were 0.38 eV off (0.73 for phosphorene), and a change of channel 0.41 eV, against 0.73 for predicting none. Beyond those, only the dichalcogenides of Mo and W, PtSe₂, InSe and GaSe were compared. The other properties, the metallic compounds and most of the other contacts weren't.", "properties": {"electron barrier": {"bar": "missed, with an error of 0.23 eV in a change of contact in spectra, against 0.20 for predicting no change, though it met the bar in devices and, over all the spectra, for a change of channel", "least_change_taken_as_resolved": "0.45 eV"}, "hole barrier": {"bar": "missed, with an error of 0.23 eV in a change of contact in spectra, against 0.20 for predicting no change, though it met the bar in devices and, over all the spectra, for a change of channel", "least_change_taken_as_resolved": "0.45 eV"}}, "failed": {"a barrier's change between two contacts, against spectra": "an error in a change of 0.23 eV, against a bar of 0.40 and 0.20 for predicting no change, though it beat that against devices"}}, "limits": "This is an ideal, clean and static contact to an undoped sheet, unlike a metal that is evaporated straight onto one. The free sheet's edges are moved rigidly, which leaves out the contact's screening of the gap and the mixing of their states. Barriers read from transistors can be far lower. Only pure Fe, Co and Ni have spin, and no charge density wave is looked for, though a contact's free top layer can relax into one. The sheet can shift one thin slab's work function by up to about 0.3 eV.", "caution": "Some of these results are doubtful; see the notes after them.", "definitions": "The electron barrier is the sheet's conduction edge less the Fermi level, and the hole barrier the Fermi level less its valence edge. The spacing is between the two facing planes of atoms. The work of separation parts the two without letting either relax.", "free_sheet": {"structure": "buckled honeycomb", "lattice_A": [3.559, 3.559], "ionisation_energy_eV": 5.683, "electron_affinity_eV": 3.578}, "values": {"electron_barrier_eV": 1.165, "hole_barrier_eV": 0.94, "work_function_of_slab_underside_eV": 4.57, "vacuum_level_change_on_adding_sheet_eV": -0.119, "rigid_work_of_separation_J_per_m2": 4.395, "spacing_between_outer_planes_A": 1.925}, "cells": [{"contact_thickness": "4 planes", "contact_strains": [0.0115, 0.0115], "area_A2": 98.75, "weight": 0.5, "values": {"electron_barrier_eV": 1.089, "hole_barrier_eV": 1.015, "work_function_of_slab_underside_eV": 4.566, "vacuum_level_change_on_adding_sheet_eV": -0.173, "rigid_work_of_separation_J_per_m2": 4.225, "spacing_between_outer_planes_A": 1.96}, "largest_force_eV_per_A": 0.019, "structure_from_learned_potential": {"cell_A": [[10.678, 0.0, 0.0], [-5.339, 9.248, 0.0], [0.0, 0.0, 25.064]], "symbols": ["As", "As", "As", "As", "As", "As", "As", "As", "As", "As", "As", "As", "As", "As", "As", "As", "As", "As", "Ti", "Ti", "Ti", "Ti", "Ti", "Ti", "Ti", "Ti", "Ti", "Ti", "Ti", "Ti", "Ti", "Ti", "Ti", "Ti", "Ti", "Ti", "Ti", "Ti", "Ti", "Ti", "Ti", "Ti", "Ti", "Ti", "Ti", "Ti", "Ti", "Ti", "Ti", "Ti", "Ti", "Ti", "Ti", "Ti", "Ti", "Ti", "Ti", "Ti", "Ti", "Ti", "Ti", "Ti", "Ti", "Ti", "Ti", "Ti", "Ti", "Ti", "Ti", "Ti"], "positions_A": [[-0.032, 1.459, 16.08], [0.994, 3.043, 17.753], [-2.778, 4.065, 16.114], [-1.011, 5.399, 16.956], [-4.471, 7.162, 15.745], [-2.463, 8.78, 18.027], [3.258, 1.912, 15.47], [3.258, 2.021, 17.86], [1.203, 4.445, 15.733], [3.526, 6.556, 18.064], [-1.743, 7.565, 15.83], [0.931, 7.68, 16.028], [6.7, 0.87, 15.879], [8.424, 1.953, 17.2], [4.991, 4.307, 15.525], [4.785, 4.636, 17.937], [3.513, 7.343, 15.71], [5.853, 8.705, 17.586], [-0.039, -0.156, 13.902], [2.809, 0.492, 13.653], [0.811, 2.727, 13.847], [-1.039, 4.968, 14.231], [-3.154, 6.997, 13.694], [5.558, 1.671, 13.848], [3.477, 3.654, 13.72], [1.806, 5.993, 13.926], [-0.31, 7.819, 13.709], [8.669, 2.122, 14.264], [6.754, 4.217, 13.793], [4.641, 6.277, 13.784], [2.453, 8.73, 13.835], [-0.411, 1.66, 11.547], [2.464, 2.371, 11.547], [0.411, 4.505, 11.547], [-1.643, 6.639, 11.547], [-3.696, 8.773, 11.547], [5.339, 3.082, 11.547], [3.286, 5.217, 11.547], [1.232, 7.351, 11.547], [4.518, 0.237, 11.547], [8.214, 3.794, 11.547], [6.16, 5.928, 11.547], [4.107, 8.062, 11.547], [7.393, 0.948, 11.547], [0.0, 0.0, 9.166], [2.875, 0.711, 9.166], [0.821, 2.845, 9.166], [-1.232, 4.98, 9.166], [-3.286, 7.114, 9.166], [5.75, 1.423, 9.166], [3.696, 3.557, 9.166], [1.643, 5.691, 9.166], [-0.411, 7.825, 9.166], [8.625, 2.134, 9.166], [6.571, 4.268, 9.166], [4.518, 6.402, 9.166], [2.464, 8.536, 9.166], [-0.411, 1.66, 7.0], [2.464, 2.371, 7.0], [0.411, 4.505, 7.0], [-1.643, 6.639, 7.0], [-3.696, 8.773, 7.0], [5.339, 3.082, 7.0], [3.286, 5.217, 7.0], [1.232, 7.351, 7.0], [4.518, 0.237, 7.0], [8.214, 3.794, 7.0], [6.16, 5.928, 7.0], [4.107, 8.062, 7.0], [7.393, 0.948, 7.0]]}, "structure_after_dft": {"cell_A": [[10.678, 0.0, 0.0], [-5.339, 9.248, 0.0], [0.0, 0.0, 25.064]], "symbols": ["As", "As", "As", "As", "As", "As", "As", "As", "As", "As", "As", "As", "As", "As", "As", "As", "As", "As", "Ti", "Ti", "Ti", "Ti", "Ti", "Ti", "Ti", "Ti", "Ti", "Ti", "Ti", "Ti", "Ti", "Ti", "Ti", "Ti", "Ti", "Ti", "Ti", "Ti", "Ti", "Ti", "Ti", "Ti", "Ti", "Ti", "Ti", "Ti", "Ti", "Ti", "Ti", "Ti", "Ti", "Ti", "Ti", "Ti", "Ti", "Ti", "Ti", "Ti", "Ti", "Ti", "Ti", "Ti", "Ti", "Ti", "Ti", "Ti", "Ti", "Ti", "Ti", "Ti"], "positions_A": [[-0.214, 1.436, 16.054], [0.88, 2.942, 17.723], [-2.776, 4.065, 16.003], [-1.156, 5.433, 17.138], [-4.505, 6.992, 15.741], [-2.596, 8.763, 17.995], [3.116, 1.997, 15.432], [3.168, 1.978, 17.824], [0.896, 4.652, 15.879], [3.377, 6.516, 17.98], [-1.811, 7.514, 15.804], [0.889, 7.787, 15.989], [6.71, 0.963, 15.853], [8.377, 2.025, 17.274], [4.915, 4.297, 15.487], [4.778, 4.693, 17.88], [3.442, 7.31, 15.668], [5.718, 8.679, 17.514], [-0.05, -0.131, 13.895], [2.773, 0.466, 13.659], [0.83, 2.769, 13.866], [-1.097, 4.982, 14.068], [-3.196, 7.038, 13.656], [5.514, 1.66, 13.816], [3.497, 3.618, 13.636], [1.737, 5.906, 13.874], [-0.384, 7.809, 13.704], [8.582, 2.115, 14.031], [6.694, 4.254, 13.734], [4.599, 6.281, 13.752], [2.382, 8.706, 13.822], [-0.411, 1.66, 11.557], [2.464, 2.371, 11.557], [0.411, 4.505, 11.557], [-1.643, 6.639, 11.557], [-3.696, 8.773, 11.557], [5.339, 3.082, 11.557], [3.286, 5.217, 11.557], [1.232, 7.351, 11.557], [4.518, 0.237, 11.557], [8.214, 3.794, 11.557], [6.16, 5.928, 11.557], [4.107, 8.062, 11.557], [7.393, 0.948, 11.557], [0.0, 0.0, 9.173], [2.875, 0.711, 9.173], [0.821, 2.845, 9.173], [-1.232, 4.98, 9.173], [-3.286, 7.114, 9.173], [5.75, 1.423, 9.173], [3.696, 3.557, 9.173], [1.643, 5.691, 9.173], [-0.411, 7.825, 9.173], [8.625, 2.134, 9.173], [6.571, 4.268, 9.173], [4.518, 6.402, 9.173], [2.464, 8.536, 9.173], [-0.411, 1.66, 7.041], [2.464, 2.371, 7.041], [0.411, 4.505, 7.041], [-1.643, 6.639, 7.041], [-3.696, 8.773, 7.041], [5.339, 3.082, 7.041], [3.286, 5.217, 7.041], [1.232, 7.351, 7.041], [4.518, 0.237, 7.041], [8.214, 3.794, 7.041], [6.16, 5.928, 7.041], [4.107, 8.062, 7.041], [7.393, 0.948, 7.041]]}}, {"contact_thickness": "5 planes", "contact_strains": [0.0115, 0.0115], "area_A2": 98.75, "weight": 0.5, "values": {"electron_barrier_eV": 1.241, "hole_barrier_eV": 0.864, "work_function_of_slab_underside_eV": 4.573, "vacuum_level_change_on_adding_sheet_eV": -0.065, "rigid_work_of_separation_J_per_m2": 4.564, "spacing_between_outer_planes_A": 1.889}, "largest_force_eV_per_A": 0.024, "structure_from_learned_potential": {"cell_A": [[10.678, 0.0, 0.0], [-5.339, 9.248, 0.0], [0.0, 0.0, 27.542]], "symbols": ["As", "As", "As", "As", "As", "As", "As", "As", "As", "As", "As", "As", "As", "As", "As", "As", "As", "As", "Ti", "Ti", "Ti", "Ti", "Ti", "Ti", "Ti", "Ti", "Ti", "Ti", "Ti", "Ti", "Ti", "Ti", "Ti", "Ti", "Ti", "Ti", "Ti", "Ti", "Ti", "Ti", "Ti", "Ti", "Ti", "Ti", "Ti", "Ti", "Ti", "Ti", "Ti", "Ti", "Ti", "Ti", "Ti", "Ti", "Ti", "Ti", "Ti", "Ti", "Ti", "Ti", "Ti", "Ti", "Ti", "Ti", "Ti", "Ti", "Ti", "Ti", "Ti", "Ti", "Ti", "Ti", "Ti", "Ti", "Ti", "Ti", "Ti", "Ti", "Ti", "Ti", "Ti", "Ti", "Ti"], "positions_A": [[4.658, 2.95, 18.177], [6.515, 3.918, 19.387], [2.741, 6.239, 18.011], [4.061, 8.147, 20.503], [1.505, 9.425, 18.176], [4.008, 10.608, 20.373], [8.71, 3.45, 18.121], [9.557, 4.835, 19.999], [5.913, 6.045, 18.443], [7.624, 7.438, 19.357], [4.241, 9.035, 18.114], [6.348, 10.79, 20.542], [12.187, 4.039, 17.911], [11.853, 3.973, 20.331], [9.729, 6.578, 18.203], [12.455, 7.608, 19.913], [6.941, 9.563, 18.157], [9.663, 9.767, 18.403], [0.148, -0.131, 16.017], [2.992, 0.683, 16.075], [0.73, 2.726, 16.037], [-1.292, 4.98, 16.132], [-3.123, 7.117, 16.554], [5.777, 1.513, 16.144], [3.6, 3.716, 16.086], [1.449, 5.711, 15.957], [-0.256, 8.044, 16.283], [8.636, 1.877, 16.233], [6.599, 4.214, 16.539], [4.623, 6.376, 16.246], [2.563, 8.367, 16.125], [-0.411, 1.66, 13.861], [2.464, 2.371, 13.861], [0.411, 4.505, 13.861], [-1.643, 6.639, 13.861], [-3.696, 8.773, 13.861], [5.339, 3.082, 13.861], [3.286, 5.217, 13.861], [1.232, 7.351, 13.861], [4.518, 0.237, 13.861], [8.214, 3.794, 13.861], [6.16, 5.928, 13.861], [4.107, 8.062, 13.861], [7.393, 0.948, 13.861], [0.0, 0.0, 11.544], [2.875, 0.711, 11.544], [0.821, 2.845, 11.544], [-1.232, 4.98, 11.544], [-3.286, 7.114, 11.544], [5.75, 1.423, 11.544], [3.696, 3.557, 11.544], [1.643, 5.691, 11.544], [-0.411, 7.825, 11.544], [8.625, 2.134, 11.544], [6.571, 4.268, 11.544], [4.518, 6.402, 11.544], [2.464, 8.536, 11.544], [-0.411, 1.66, 9.162], [2.464, 2.371, 9.162], [0.411, 4.505, 9.162], [-1.643, 6.639, 9.162], [-3.696, 8.773, 9.162], [5.339, 3.082, 9.162], [3.286, 5.217, 9.162], [1.232, 7.351, 9.162], [4.518, 0.237, 9.162], [8.214, 3.794, 9.162], [6.16, 5.928, 9.162], [4.107, 8.062, 9.162], [7.393, 0.948, 9.162], [0.0, 0.0, 7.0], [2.875, 0.711, 7.0], [0.821, 2.845, 7.0], [-1.232, 4.98, 7.0], [-3.286, 7.114, 7.0], [5.75, 1.423, 7.0], [3.696, 3.557, 7.0], [1.643, 5.691, 7.0], [-0.411, 7.825, 7.0], [8.625, 2.134, 7.0], [6.571, 4.268, 7.0], [4.518, 6.402, 7.0], [2.464, 8.536, 7.0]]}, "structure_after_dft": {"cell_A": [[10.678, 0.0, 0.0], [-5.339, 9.248, 0.0], [0.0, 0.0, 27.542]], "symbols": ["As", "As", "As", "As", "As", "As", "As", "As", "As", "As", "As", "As", "As", "As", "As", "As", "As", "As", "Ti", "Ti", "Ti", "Ti", "Ti", "Ti", "Ti", "Ti", "Ti", "Ti", "Ti", "Ti", "Ti", "Ti", "Ti", "Ti", "Ti", "Ti", "Ti", "Ti", "Ti", "Ti", "Ti", "Ti", "Ti", "Ti", "Ti", "Ti", "Ti", "Ti", "Ti", "Ti", "Ti", "Ti", "Ti", "Ti", "Ti", "Ti", "Ti", "Ti", "Ti", "Ti", "Ti", "Ti", "Ti", "Ti", "Ti", "Ti", "Ti", "Ti", "Ti", "Ti", "Ti", "Ti", "Ti", "Ti", "Ti", "Ti", "Ti", "Ti", "Ti", "Ti", "Ti", "Ti", "Ti"], "positions_A": [[4.808, 2.982, 18.221], [6.775, 3.888, 19.318], [2.678, 6.314, 18.099], [4.022, 8.491, 20.344], [1.495, 9.55, 17.982], [3.98, 10.893, 20.569], [9.044, 3.385, 17.936], [9.888, 4.86, 19.774], [6.0, 5.976, 18.479], [7.701, 7.436, 19.308], [4.305, 8.641, 17.884], [6.307, 10.849, 20.611], [12.608, 3.524, 17.773], [12.147, 3.975, 20.128], [10.175, 6.315, 17.82], [12.38, 7.945, 19.801], [6.842, 9.456, 18.222], [9.598, 9.665, 18.284], [0.202, -0.091, 15.914], [2.857, 0.806, 16.118], [0.494, 2.773, 16.03], [-1.312, 4.946, 15.907], [-2.954, 7.2, 16.655], [5.675, 1.552, 16.062], [3.749, 3.697, 16.029], [1.473, 5.589, 16.081], [-0.301, 8.1, 16.147], [8.552, 1.664, 16.238], [6.699, 4.135, 16.519], [4.622, 6.376, 16.33], [2.482, 8.277, 16.009], [-0.411, 1.66, 13.835], [2.464, 2.371, 13.835], [0.411, 4.505, 13.835], [-1.643, 6.639, 13.835], [-3.696, 8.773, 13.835], [5.339, 3.082, 13.835], [3.286, 5.217, 13.835], [1.232, 7.351, 13.835], [4.518, 0.237, 13.835], [8.214, 3.794, 13.835], [6.16, 5.928, 13.835], [4.107, 8.062, 13.835], [7.393, 0.948, 13.835], [0.0, 0.0, 11.566], [2.875, 0.711, 11.566], [0.821, 2.845, 11.566], [-1.232, 4.98, 11.566], [-3.286, 7.114, 11.566], [5.75, 1.423, 11.566], [3.696, 3.557, 11.566], [1.643, 5.691, 11.566], [-0.411, 7.825, 11.566], [8.625, 2.134, 11.566], [6.571, 4.268, 11.566], [4.518, 6.402, 11.566], [2.464, 8.536, 11.566], [-0.411, 1.66, 9.205], [2.464, 2.371, 9.205], [0.411, 4.505, 9.205], [-1.643, 6.639, 9.205], [-3.696, 8.773, 9.205], [5.339, 3.082, 9.205], [3.286, 5.217, 9.205], [1.232, 7.351, 9.205], [4.518, 0.237, 9.205], [8.214, 3.794, 9.205], [6.16, 5.928, 9.205], [4.107, 8.062, 9.205], [7.393, 0.948, 9.205], [0.0, 0.0, 7.069], [2.875, 0.711, 7.069], [0.821, 2.845, 7.069], [-1.232, 4.98, 7.069], [-3.286, 7.114, 7.069], [5.75, 1.423, 7.069], [3.696, 3.557, 7.069], [1.643, 5.691, 7.069], [-0.411, 7.825, 7.069], [8.625, 2.134, 7.069], [6.571, 4.268, 7.069], [4.518, 6.402, 7.069], [2.464, 8.536, 7.069]]}}], "notes_on_the_results": {"notes": ["in the first cell, the atoms of the sheet's lowest plane lie from 1.62 to 2.25 Å over the contact's top plane, and the barriers are means over places that differ by up to 0.66 eV", "in the second cell, the contact's top atoms have rearranged, by up to 0.60 Å over the learned potential's relaxation and DFT's, while the slab's underside was held flat, so the barriers and the step in the vacuum level include any change that this makes in the contact", "in the second cell, the atoms of the sheet's lowest plane lie from 1.62 to 2.32 Å over the contact's top plane, and the barriers are means over places that differ by up to 0.34 eV", "a bond in the sheet has changed by over 10%, so the barriers only say where the free sheet's edges would lie"]}, "run_times": ["starting structure from the learned potential PET-MAD, 2 runs (70 to 83 atoms): 82 to 117 s each on 16 vCPUs (AMD EPYC).", "r²SCAN+rVV10 relaxation in our DFT code, 2 runs (70 to 83 atoms): 924 to 1,786 s each on 16 vCPUs (AMD EPYC, Intel Xeon).", "r²SCAN+rVV10 single point in our DFT code, 2 runs (70 to 83 atoms): 178 to 287 s each on 60 vCPUs (AMD EPYC, Intel Xeon).", "r²SCAN+rVV10 single points on the whole and its two parts in our DFT code, 2 runs (70 to 83 atoms): 183 to 235 s each on 16 vCPUs (AMD EPYC)."]}